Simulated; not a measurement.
{"formula": "V5Cr6Mn", "space_group": "Cmmm", "property": "orbital make-up of the electronic states", "method": {"name": "r²SCAN, with Löwdin's projections of the states", "program": "our DFT code", "known_error": "In our tests on 61 crystals, our DFT code and VASP agreed within 0.05 eV on a centre and 1 point on a share nine times in ten, but another choice of orbitals often changes a share by 10 to 60% of itself, and typically moves a centre by 0.1 eV, or by 0.3 for an early metal's d and 0.7 for a metal's p."}, "notes": ["Our DFT code projects the states on free atoms' orbitals, made orthogonal by Löwdin's method, and our own script averages over energy, so counts and shares are approximate.", "A shell's centre is the mean energy of the middle 80% of its filled states, over all its element's atoms, and its marks are the means around their 10% and 90% points. Its count includes its share of the bonds, so a formally empty shell has one too.", "Energies are from the Fermi level, and states are counted down to −12 eV, or −17 for V 3d and Cr 3d. A shell may have gaps between its marks, so its centre is a mean and needn't be a level. Weight in a distant band can pull a mark far out, and the centre too.", "Densities of states are of both spins, and are converged to about 5%, except beside narrow peaks and in dips. Those at the Fermi level are averaged over about 0.1 eV, so beside a steep edge they take in its tail.", "The rest of the states lies in shells that aren't named, such as most elements' outer s, or in no orbital, as between the atoms. Most metals' empty p shells aren't projected on, so their neighbours' counts and shares take in part of that weight.", "The remaining notes are on the crystal's structure and ground state.", "r²SCAN puts the magnetic metals Cr, Fe and Co too low in energy beside many of their compounds, so one that has been made can seem unstable, most of all where that element is among its competing phases.", "r²SCAN can give a metal moments that are too large, or that the real one lacks, and can choose the wrong order."], "structure": {"cell": {"a": 4.175, "b": 12.523, "c": 5.898}, "sites": [["V", "2a", 0, 0, 0], ["V", "4i", 0, 0.333, 0], ["V", "4j", 0, 0.3332, 0.5], ["Cr", "4l", 0, 0.5, 0.2493], ["Cr", "8n", 0, 0.1668, 0.2505], ["Mn", "2d", 0, 0, 0.5]], "relaxed_in": "r²SCAN", "starting_structure": "a calculated one from the Alexandria database"}, "values": {"filled_shells": {"V 3d": {"electrons_per_atom": 3.9, "centre_eV": -1.52, "lower_mark_eV": -3.2, "upper_mark_eV": -0.3}, "Cr 3d": {"electrons_per_atom": 5.2, "centre_eV": -1.7, "lower_mark_eV": -3.3, "upper_mark_eV": -0.5}, "Mn 3d": {"electrons_per_atom": 5.6, "centre_eV": -2.73, "lower_mark_eV": -3.7, "upper_mark_eV": -1.1}}, "states_at_the_fermi_level_per_eV_per_atom": 0.69, "mean_states_per_eV_per_atom_in_ranges_from_the_fermi_level": {"−1.5 to 0 eV": 1.59, "−0.3 to 0 eV": 1.06, "0 to 0.3 eV": 0.52, "0 to 1.5 eV": 0.47}, "shares_at_the_fermi_level_percent": {"V 3d": 47, "Cr 3d": 32, "Mn 3d": 2, "the rest": 19}, "states_at_the_fermi_level_per_eV_per_atom_of_its_element": {"V 3d": 0.78, "Cr 3d": 0.44, "Mn 3d": 0.18}}, "ground_state": {"method": "r²SCAN", "program": "our DFT code", "energy_above_hull_meV_per_atom": 37, "magnetic_order": "ferrimagnetic"}, "notes_on_the_results": {"notes": ["Within 1.5 eV of the Fermi level the density of states, per eV and atom and averaged over about 0.1 eV, is highest (2.00) at −1.00 eV. Within 1.5 eV of the Fermi level it is lowest (0.32) at +0.70 eV."]}, "run_times": {"this_property": ["Our DFT code, r²SCAN single point with density of states (12 atoms, 486 k-points, 3,179-point k-mesh for the density of states, spin-polarised): 88 s on 16 vCPUs (AMD EPYC)."]}}